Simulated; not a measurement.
{"formula": "HfNb5Mo6", "space_group": "Immm", "property": "optical response and colour of a metal", "method": {"name": "r²SCAN", "program": "dft", "known_error": "In our tests on 21 metals, its reflectance near 633 nm missed the measured one by 4 percentage points in the median, but by 19 to 28 in copper, TiN and AuAl₂, and in an earlier test by 38 in VN."}, "notes": ["The spectrum is that of independent particles, without local fields or spin–orbit coupling. The free electrons' damping isn't calculated, but taken as 0.1 eV. The transitions between bands are smeared by 0.1 eV, and their lifetimes, which would smooth peaks and dips, are left out.", "A reflectance is a flat surface's at normal incidence, and the colour is that of its mirror reflection in daylight. They and ε are means over polarisations. The film is free-standing and has that mean ε, and the sunlight is AM1.5G. The sphere is far smaller than the wavelength, and a value for a range is a mean over photon energy.", "The lowest plasmon is taken as the first energy at which ε₁ rises through zero with an ε₂ under 2, or under 5 if that zero is sharp. The strongest peak of energy loss can lie far higher. Over 8 eV ε₁ often grazes zero, so the plasmon can be many eV wide, and another zero could have counted. Its energy hasn't been tested against measurement."], "structure": {"cell": {"a": 4.573, "b": 6.47, "c": 13.698}, "sites": [["Hf", "2a", 0, 0, 0], ["Nb", "2d", 0.5, 0, 0.5], ["Nb", "4i", 0, 0, 0.3331], ["Nb", "4j", 0.5, 0, 0.1662], ["Mo", "4h", 0, 0.2443, 0.5], ["Mo", "8l", 0, 0.2528, 0.1689]], "relaxed_in": "r²SCAN", "starting_structure": "a calculated one from the Alexandria database"}, "values": {"unscreened_plasma_energy_of_free_electrons_eV": 7.33, "least_unscreened_plasma_energy_over_polarisations_eV": 6.89, "polarisation_of_plasmon_and_onset": "along b", "lowest_plasmon_eV": 10.95, "interband_onset_eV": null, "reflectance_percent": {"450 nm": 55, "550 nm": 54, "633 nm": 56, "650 nm": 57}, "permittivity_at_633_nm": {"ε1": -3.0, "ε2": 20}, "interband_ε2": {"0.5 eV": 76, "0.75 eV": 41, "1 eV": 31, "1.25 eV": 29, "1.5 eV": 19, "2 eV": 19, "3 eV": 21, "5 eV": 18}, "plasmonic_quality_−ε1/ε2_at_633_nm": 0.16, "colour_CIELAB": {"L*": 79, "a*": 2, "b*": 0, "C*": 2}, "sunlight_absorbed_by_an_opaque_piece_percent": 32, "daylight_through_a_10_nm_film_percent": 21, "width_of_hyperbolic_range_eV": 0.0, "absorption_of_a_small_sphere_in_water_um2_per_um3": {"400 to 700 nm": 12, "700 to 1350 nm": 3.9}, "mean_interband_ε2_from_800_to_2500_nm": 36}, "ground_state": {"method": "r²SCAN", "program": "dft", "energy_above_hull_meV_per_atom": 37, "magnetic_order": "none"}, "notes_on_the_results": {"notes": ["The free electrons' plasma energy is 7.33 eV (6.9 along a, 7.8 along b and 7.3 along c). The plasmon is given for light polarised along b, where the crystal conducts best. That polarisation's ε₁ first rises through zero at 2.30 eV, but with an ε₂ of 20 that is too damped to count as a plasmon. The lowest zero that is sharp, or has little loss, is the plasmon at 10.95 eV.", "Up to 8 eV, the mean ε₂ of the transitions between bands has a local peak of 24 at 4.0 eV. For light polarised along b, the ε₂ of the transitions between bands is already over 1 at 0.3 eV, the lowest energy that is looked at, so no onset is given. A clear window, in which it stays under 1 just above the plasmon, is looked for only where the plasmon lies under 5 eV.", "The absorption of a small sphere of it in water has no strong, clear peak between 0.5 and 5 eV, but rises to 28 μm² per μm³ by 5 eV. The sphere's plasmon needs ε₁ near −3.5 and a small ε₂.", "From 2.76 eV to 2.98 eV, ε₁ is negative for one polarisation and positive for another, and that is the widest of several such stretches. But to count as hyperbolic it has to be larger in size than ε₂ in both, and no such range is 0.05 eV wide. Within that stretch it comes nearest at 2.84 eV, where ε is 0.80 + 21i along a, −0.83 + 22i along b and 0.34 + 22i along c."]}, "run_times": {"this_property": ["r²SCAN single point with independent-particle optics (12 atoms, 320 k-points, 160-point k-mesh for the optics, 212 bands, k·p interpolation between the k-points): 4.3 min on 4 vCPUs (AMD EPYC)."]}}